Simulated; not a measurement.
{"formula": "Ti4C3N", "space_group": "Pm-3m", "property": "vacancy", "of": {"defect": "Ti vacancy", "site": ["Ti", "3c", 0, 0.5, 0.5], "charge": 0}, "method": {"name": "r²SCAN supercell, relaxed in a fixed cell", "program": "dft", "known_error": "In 25 pure metals the vacancy's energy was 0.3 eV from the measured one on average and up to 1.1 eV off; no alloy or metallic compound was checked, and of magnetic compounds only two oxides, whose O vacancies were 0.3 and 0.9 eV too high."}, "notes": ["It is in a supercell of 72 atoms that repeats every 9.6 Å.", "In the compound the chemical potential of Ti is at most its element's, and wherever it is lower, the vacancy costs less by as much.", "An element's sites are numbered in the order in which the structure lists them."], "structure": {"cell": {"a": 4.301}, "sites": [["Ti", "1a", 0, 0, 0], ["Ti", "3c", 0, 0.5, 0.5], ["C", "3d", 0.5, 0, 0], ["N", "1b", 0.5, 0.5, 0.5]], "relaxed_in": "r²SCAN", "starting_structure": "an ordered model of a disordered alloy, made by putting other elements into a structure from the Materials Project or the Crystallography Open Database and relaxing it with the learned potential PET-OMat"}, "values": {"formation_energy_with_its_atom_put_in_its_element_eV": 6.93, "the_same_with_no_atom_moved_eV": 7.73, "may_be_far_lower_in_a_larger_supercell": true, "element_as": "ω-Ti (space group P6/mmm, lower in r²SCAN than its usual form)", "change_of_net_moment_muB": 0.0}, "ground_state": {"method": "r²SCAN", "program": "dft", "energy_above_hull_meV_per_atom": 0, "magnetic_order": "none"}, "notes_on_the_results": {"notes": ["Of the sites that DFT relaxed, the cheapest is Ti2. The energy with no atom moved is rough, since it adds the gain by relaxing as found on the relaxation's coarser k-points.", "Relaxing moves the nearest atoms: 4 C by 0.08 Å outwards; 2 N by 0.12 Å outwards.", "The final run's finer k-points lowered the vacancy's energy by 0.20 eV, which is included. A learned potential (PET-OMat) gave DFT its first guesses, and found no other low minimum by pushing the atoms around this vacancy. A further starting structure for DFT had two opposite C inside the vacancy as a dimer, which published calculations find lowest in rock-salt carbides of Ti, Zr, Hf and V, though not of Nb or Ta (Smirnova et al., arXiv:2310.04841). That gave no lower form. In our tests on two such carbides, the dimer fell by 1.6 and 1.9 eV against the symmetric vacancy between supercells of 64 and 216 atoms. So a lone vacancy may cost less than it does here, and dimers in unlike supercells can't be compared closely. Also relaxed: Ti1 from a starting structure with a dimer, 0.53 eV higher (its largest move is C's 2.28 Å and its shortest new contact is C–C at 1.49 Å); Ti1 from its first guess, 1.40 eV higher (its largest move is Ti's 0.06 Å). That comparison is only on the relaxation's coarser k-points."]}, "run_times": {"this_property": ["The learned potential PET-OMat, relaxations of a supercell with a vacancy (71 atoms, 2 defect positions): 32 s on 16 vCPUs (Intel Xeon).", "r²SCAN relaxation in a fixed cell, 4 runs (3×3×3 k-mesh): from 13 s (71 atoms, 4 steps) to 56 s (71 atoms, 6 steps) on 16 vCPUs (AMD EPYC), summing to 2.4 min.", "r²SCAN single point, 10 runs: from 13 s (8 atoms, 1,944 k-points) to 2.4 min (71 atoms, 6×6×6 k-mesh) on 16 vCPUs (AMD EPYC), summing to 8.3 min.", "r²SCAN single point (8 atoms, 243 k-points): 13 s on 4 vCPUs (AMD EPYC).", "Together these used 3.0 vCPU-hours.", "Its runs, timed or not, include those on the perfect crystal, but not any shared ones behind its element's energy."]}}